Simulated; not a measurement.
{"formula": "Au2InSb", "space_group": "P-6m2", "property": "optical response and colour of a metal", "method": {"name": "r²SCAN", "program": "dft", "known_error": "In our tests on 21 metals, its reflectance near 633 nm missed the measured one by 4 percentage points in the median, but by 19 to 28 in copper, TiN and AuAl₂, and in an earlier test by 38 in VN."}, "notes": ["The spectrum is that of independent particles, without local fields or spin–orbit coupling. The free electrons' damping isn't calculated, but taken as 0.1 eV. The transitions between bands are smeared by 0.1 eV, and their lifetimes, which would smooth peaks and dips, are left out.", "A reflectance is a flat surface's at normal incidence, and the colour is that of its mirror reflection in daylight. They and ε are means over polarisations. The film is free-standing and has that mean ε, and the sunlight is AM1.5G. The sphere is far smaller than the wavelength, and a value for a range is a mean over photon energy.", "r²SCAN puts the filled d bands of Au too high, so any transitions from them begin too low, in a true metal by some tenths of an eV.", "The lowest plasmon is taken as the first energy at which ε₁ rises through zero with an ε₂ under 2, or under 5 if that zero is sharp. The strongest peak of energy loss can lie far higher. Over 8 eV ε₁ often grazes zero, so the plasmon can be many eV wide, and another zero could have counted. Its energy hasn't been tested against measurement."], "caution": "The crystal's structure or ground state is in some doubt; see the notes after the results.", "values": {"unscreened_plasma_energy_of_free_electrons_eV": 6.32, "least_unscreened_plasma_energy_over_polarisations_eV": 5.7, "polarisation_of_plasmon_and_onset": "across c", "lowest_plasmon_eV": 11.76, "interband_onset_eV": null, "reflectance_percent": {"450 nm": 68, "550 nm": 75, "633 nm": 72, "650 nm": 70}, "permittivity_at_633_nm": {"ε1": -17, "ε2": 34}, "interband_ε2": {"0.5 eV": 49, "0.75 eV": 50, "1 eV": 33, "1.25 eV": 33, "1.5 eV": 35, "2 eV": 32, "3 eV": 9.7, "5 eV": 4.2}, "plasmonic_quality_−ε1/ε2_at_633_nm": 0.5, "colour_CIELAB": {"L*": 89, "a*": -3, "b*": 5, "C*": 6}, "sunlight_absorbed_by_an_opaque_piece_percent": 29, "daylight_through_a_10_nm_film_percent": 16, "width_of_hyperbolic_range_eV": 0.0, "absorption_of_a_small_sphere_in_water_um2_per_um3": {"400 to 700 nm": 13, "700 to 1350 nm": 3.8}, "mean_interband_ε2_from_800_to_2500_nm": 39}, "structure": {"cell": {"a": 4.352, "c": 5.586}, "sites": [["Au", "2g", 0, 0, 0.2479], ["In", "1c", "1/3", "2/3", 0], ["Sb", "1f", "2/3", "1/3", 0.5]], "relaxed_in": "r²SCAN", "starting_structure": "a guess, made by putting other elements into another crystal's structure, and relaxing or resizing it with learned potentials"}, "ground_state": {"method": "r²SCAN", "program": "dft", "energy_above_hull_meV_per_atom": 0, "magnetic_order": "none"}, "notes_on_the_results": {"notes": ["The free electrons' plasma energy is 6.32 eV (6.6 across c and 5.7 along c). The plasmon is given for light polarised across c, where the crystal conducts best. With the transitions between bands, the lowest plasmon lies at 11.76 eV, where that polarisation's ε₁ rises through zero and ε₂, with the free electrons' part, is 1.2.", "Up to 8 eV, the mean ε₂ of the transitions between bands has a local peak of 51 at 0.6 eV. For light polarised across c, the ε₂ of the transitions between bands is already over 1 at 0.3 eV, the lowest energy that is looked at, so no onset is given. A clear window, in which it stays under 1 just above the plasmon, is looked for only where the plasmon lies under 5 eV.", "At 633 nm, depending on the polarisation, it reflects 73% across c and 69% along c, a contrast of 3 points by the unrounded values.", "The absorption of a small sphere of it in water has no strong, clear peak between 0.5 and 5 eV, but rises to 127 μm² per μm³ by 5 eV. The sphere's plasmon needs ε₁ near −3.5 and a small ε₂.", "The remaining notes are on the crystal's structure and ground state.", "Learned potentials relaxed some other structures of this formula and put them higher, and DFT didn't calculate them, so one may still be lower."]}, "run_times": {"this_property": ["r²SCAN single point with independent-particle optics (4 atoms, 800 k-points, 27 empty bands): 9.9 min on 4 vCPUs (AMD EPYC)."]}}